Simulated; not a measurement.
{"formula": "C16H11AgN4O3", "space_group": "P-1", "property": "orbital make-up of the electronic states", "method": {"name": "r²SCAN+rVV10, with Löwdin's projections of the states", "program": "our DFT code", "known_error": "In our tests on 61 crystals, our DFT code and VASP agreed within 0.05 eV on a centre and 1 point on a share nine times in ten, but another choice of orbitals often changes a share by 10 to 60% of itself, and typically moves a centre by 0.1 eV, or by 0.3 for an early metal's d and 0.7 for a metal's p."}, "notes": ["Our DFT code projects the states on free atoms' orbitals, made orthogonal by Löwdin's method, and our own script averages over energy, so counts and shares are approximate.", "A shell's centre is the mean energy of the middle 80% of its filled states, over all its element's atoms, and its marks are the means around their 10% and 90% points. Its count includes its share of the bonds, so a formally empty shell has one too.", "What a shell has below the lowest energy that is counted, as in the 2s bands of N, O and F, is left out, so its count can be short.", "Energies are from the valence-band top, and states are counted down to −12 eV. A shell may have gaps between its marks, so its centre is a mean and needn't be a level. Weight in a distant band can pull a mark far out, and the centre too.", "The shares of the highest filled and the lowest empty state are means over any states that are degenerate with them. Those within 0.3 eV can differ, since a flatter band nearby can outweigh that state.", "The rest of the states lies in shells that aren't named, such as most elements' outer s, or in no orbital, as between the atoms. Most metals' empty p shells aren't projected on, so their neighbours' counts and shares take in part of that weight.", "The remaining notes are on the crystal's structure and ground state.", "r²SCAN+rVV10 puts Cu's and Ag's filled d levels too high, so such a compound's gap is typically 0.6 to 1.1 eV too narrow, and can close."], "structure": {"cell": {"a": 7.199, "b": 7.305, "c": 14.756, "alpha": 76.96, "beta": 90.22, "gamma": 80.22}, "sites": [["Ag", "2i", 0.1475, 0.1024, 0.0514], ["C", "2i", -0.0051, 0.083, 0.7601], ["C", "2i", 0.05, 0.7544, 0.7881], ["C", "2i", 0.0717, 0.0991, 0.6735], ["C", "2i", 0.1271, 0.7565, 0.7024], ["C", "2i", 0.139, 0.9331, 0.6426], ["C", "2i", 0.2162, 0.9411, 0.5545], ["C", "2i", 0.2768, 0.4504, 0.4846], ["C", "2i", 0.2841, 0.9391, 0.4791], ["C", "2i", 0.2923, 0.4268, 0.3903], ["C", "2i", 0.3459, 0.2497, 0.874], ["C", "2i", 0.3579, 0.934, 0.3961], ["C", "2i", 0.3793, 0.9212, 0.9089], ["C", "2i", 0.433, 0.2522, 0.7907], ["C", "2i", 0.4238, 0.9274, 0.3207], ["C", "2i", 0.4726, 0.9093, 0.8282], ["C", "2i", 0.4952, 0.0785, 0.7654], ["O", "2i", 0.1207, 0.7225, 0.0723], ["O", "2i", 0.2711, 0.4945, 0.1815], ["O", "2i", 0.263, 0.4596, 0.0388], ["N", "2i", 0.0164, 0.0861, 0.1832], ["N", "2i", 0.2194, 0.5576, 0.0974], ["N", "2i", 0.2637, 0.4696, 0.56], ["N", "2i", 0.3144, 0.0878, 0.9314], ["H", "2i", 0.0406, 0.6209, 0.8363], ["H", "2i", 0.0596, 0.7924, 0.2132], ["H", "2i", 0.0812, 0.2381, 0.6305], ["H", "2i", 0.1766, 0.6251, 0.6808], ["H", "2i", 0.1851, 0.3486, 0.3739], ["H", "2i", 0.2989, 0.38, 0.8971], ["H", "2i", 0.4314, 0.3471, 0.3822], ["H", "2i", 0.3535, 0.7932, 0.9571], ["H", "2i", 0.2729, 0.5654, 0.3414], ["H", "2i", 0.4523, 0.3859, 0.7459], ["H", "2i", 0.4727, 0.2289, 0.1856]], "relaxed_in": "r²SCAN+rVV10", "starting_structure": "a measured one from the Crystallography Open Database"}, "values": {"filled_shells": {"Ag 4d": {"electrons_per_atom": 9.8, "centre_eV": -2.12, "lower_mark_eV": -3.6, "upper_mark_eV": -0.8}, "C 2p": {"electrons_per_atom": 2.6, "centre_eV": -5.43, "lower_mark_eV": -9.2, "upper_mark_eV": -1.9}, "O 2p": {"electrons_per_atom": 4.5, "centre_eV": -3.55, "lower_mark_eV": -8.7, "upper_mark_eV": -0.8}, "N 2p": {"electrons_per_atom": 3.0, "centre_eV": -5.25, "lower_mark_eV": -8.8, "upper_mark_eV": -2.5}, "H 1s": {"electrons_per_atom": 0.6, "centre_eV": -6.49, "lower_mark_eV": -9.5, "upper_mark_eV": -4.0}}, "shares_within_0.3_eV_of_the_valence_band_top_percent": {"Ag 4d": 45, "O 2p": 21, "N 2p": 15, "C 2p": 5, "H 1s": 1, "the rest": 13}, "shares_within_0.3_eV_of_the_conduction_band_bottom_percent": {"C 2p": 78, "N 2p": 18, "Ag 4d": 1, "the rest": 3}, "shares_of_the_highest_filled_state_percent": {"Ag 4d": 43, "O 2p": 23, "N 2p": 15, "C 2p": 5, "H 1s": 1, "the rest": 12}, "shares_of_the_lowest_empty_state_percent": {"C 2p": 80, "N 2p": 16, "the rest": 3}}, "ground_state": {"method": "r²SCAN+rVV10", "program": "our DFT code", "energy_above_hull_meV_per_atom": 468, "magnetic_order": "none"}, "notes_on_the_results": {"notes": ["The remaining notes are on the crystal's structure and ground state.", "Its volume ends 9% smaller than in the measured structure from which it began. The calculation leaves out thermal and zero-point expansion."]}, "run_times": {"this_property": ["Our DFT code, r²SCAN+rVV10 single point with density of states (70 atoms, 48 k-points, 256-point k-mesh for the density of states): 3.4 min on 16 vCPUs (AMD EPYC)."]}}